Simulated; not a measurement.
{"material": "amorphous In₆₈Ga₃₂ oxide", "family": "amorphous oxide semiconductors", "design": {"base": "In", "second": "Ga", "second_percent": 32, "third": null, "third_percent": 0, "fourth": null, "fourth_percent": 0}, "nominal_atomic_percent": {"Ga": 12.8, "In": 27.2, "O": 60.0}, "method": "The learned potential PET-MAD-S 1.6 cooled 6 melts of about 100 atoms (starting temperature 3200 to 3800 K) at 72 to 250 K/ps, with its pressure corrected to DFT's, to 45% of their starting temperature, and then to 300 K in a few ps. r²SCAN+rVV10 then relaxed each glass's atoms and volume at 0 K. Springs kept the hot anions from pairing. So fast a quench leaves more disorder than a real glass has, and the composition may really crystallise or unmix. VASP then calculated the cells in r²SCAN+rVV10 at one k-point, without spin. A cell counts as relaxed if no force is over 0.15 eV/Å. A learned potential proposes how the ions follow a strain or a field, and directions in which it slides are pinned. That can leave one cell's modulus a fifth too high. The moduli are Voigt's averages, an upper bound. Neighbours are counted within 1.32 times the cation's usual distance to its three nearest anions, and their means are over the cations. The mean bond length averages each kind of bond's median. The formation energy is from the elements' crystals and molecules, whose runs had their own cutoff and k-meshes, with no correction. The electrons' responses are plain r²SCAN's. ε∞ is from our DFT code, by perturbation theory on a 3×3×3 mesh, with the cells as VASP had relaxed them. The ions' part of κ is VASP's, with Born charges from a finite field at one k-point. The spectrum is VASP's, of independent electrons on a 3×3×3 mesh, with the empty bands raised by HSE06's shift. Tauc's line is fitted where α is 30,000 to 200,000 per cm, and no gap is given where it ends well below the cells' lowest transitions. The index is at 633 nm, from our DFT code's ε∞, with that spectrum's dispersion.", "check_against_measurements": {"summary": "Against measurements on dense films and bulk glasses of oxides and oxynitrides, this method's mean error, and its root-mean-square error in a change, were: density 1% low and 5% (45 cases); Young's modulus 18% low and 21% (29 cases); index 1% high and 3% (34 cases); dielectric constant κ 3% low and 37% (76 cases); Tauc gap 13% low and 23% (31 cases, and 1 with no value). Over amorphous materials of all sorts, they were 1% high and 2% for 50 bond lengths, and 1% high and 13% for 53 coordination numbers. No formation energy or thermal conductivity was compared. Those cases had ε∞ from VASP's finite field at one k-point, so the index and κ with our DFT code's ε∞ haven't been compared with measurements.", "properties": {"density": {"bar": "met", "least_change_taken_as_resolved": "12%"}, "Young's modulus": {"bar": "missed, with an error in a change of 21% (23% among films), against a bar of 11% and 64% for predicting no change", "least_change_taken_as_resolved": "26%"}, "refractive index": {"bar": "missed, with an error in a change of 4.1% among films, against a bar of 3.5% and 19% for predicting no change", "least_change_taken_as_resolved": "7%"}, "dielectric constant κ": {"bar": "missed, with an error in a change of 37% (45% among films), against a bar of 15% and 90% for predicting no change", "least_change_taken_as_resolved": "57%"}, "mean bond length": {"bar": "missed, with an error in a change of 2.7% among films, against a bar of 2% and 22% for predicting no change", "least_change_taken_as_resolved": "4%"}, "mean coordination number": {"bar": "missed, with an error in a change of 13% (15% among films), against a bar of 10% and 69% for predicting no change", "least_change_taken_as_resolved": "17%"}}}, "density_g_per_cm3": {"mean": 6.372, "standard_error": 0.04, "cells": 6}, "youngs_modulus_gpa": {"mean": 104.022, "standard_error": 2.225, "cells": 6}, "refractive_index": {"mean": 2.128, "standard_error": 0.007, "cells": 4}, "static_dielectric_constant": {"mean": 16.009, "standard_error": 1.042, "cells": 4}, "mean_coordination": {"mean": 5.208, "standard_error": 0.026, "cells": 6}, "mean_bond_length_angstrom": {"mean": 2.081, "standard_error": 0.003, "cells": 6}, "formation_energy_ev_per_atom": {"mean": -1.838, "standard_error": 0.004, "cells": 6}, "reuss_lower_bound_on_youngs_modulus_gpa": 96.376, "neighbours": {"Ga": {"O": {"number": 4.455, "median_distance_angstrom": 1.88}}, "In": {"O": {"number": 5.564, "median_distance_angstrom": 2.157}}, "O": {"Ga": {"number": 0.953, "median_distance_angstrom": 1.88}, "In": {"number": 2.519, "median_distance_angstrom": 2.157}}}, "notes_on_the_results": {"remarks": ["2 of the 6 melts showed Bragg peaks at first, and ended amorphous only when cooled again, faster.", "HSE06's highest filled and lowest empty levels at Γ, which may be a defect's, lie 2.30, 2.25, 2.15, 2.35 eV apart in the cells. It puts the six levels on each side of the gap 1.09 eV further apart, on average, than r²SCAN does.", "No Tauc gap is given, since the fitted line ends below the cells' lowest transitions.", "The cells' own indices are 2.131, 2.127, 2.110, 2.141, and those cells' mean density is 6.390 g/cm³."]}, "run_times": ["melt and quench on the learned potential PET-MAD-S 1.6, 6 runs (100 atoms): 5,705 to 9,880 s each on 4 vCPUs (AMD EPYC, Intel Xeon).", "r²SCAN response to a field in our DFT code, 4 runs (100 atoms): 27 to 30 s each on one H100."]}